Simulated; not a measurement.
{"formula": "Ca3YSc3Te8", "space_group": "R-3m", "property": "band gap", "method": {"name": "HSE06, without phonons or spin–orbit coupling, but for the values that name the coupling", "program": "dft", "known_error": "In our tests HSE06 closed several narrow gaps, of up to 0.3 eV, and an optical one of 0.75 eV. A zero can also be false where the real crystal has a lower symmetry."}, "notes": ["The calculation keeps the crystal's symmetry, so it could miss a gap that needs orbitals or charges to order, or atoms to pair."], "structure": {"cell": {"a": 8.489, "c": 21.498}, "sites": [["Ca", "9d", 0.5, 0, 0.5], ["Y", "3a", 0, 0, 0], ["Sc", "9e", 0.5, 0, 0], ["Te", "6c", 0, 0, 0.256], ["Te", "18h", 0.1594, 0.8406, 0.5867]], "relaxed_in": "r²SCAN+rVV10", "starting_structure": "a calculated one from the Alexandria database"}, "values": {"band_gap_eV": 0.0, "band_gap_with_spin_orbit_eV": 0.0}, "ground_state": {"method": "r²SCAN+rVV10", "program": "dft", "energy_above_hull_meV_per_atom": 43, "band_gap_eV": 0.0, "band_gap_with_spin_orbit_eV": 0.0, "magnetic_order": "none"}, "notes_on_the_results": {"notes": ["When HSE06 is made self-consistent with spin–orbit coupling, there is still no gap.", "The remaining notes are on the crystal's structure and ground state.", "The ground state's Fermi level lies about 0.7 eV above a gap of about 0.7 eV, with 2 electrons between them for every 15 atoms."]}, "run_times": {"this_property": ["HSE06 single point with band energies (15 atoms, 50 k-points, bands at 6 k-points): 2.1 min on 16 vCPUs (Intel Xeon).", "r²SCAN+SOC single point with band energies (15 atoms, 4×4×4 k-mesh, with a search for the band edges over many further k-points): 82 s on 16 vCPUs (Intel Xeon).", "HSE06+SOC single point with band energies (15 atoms, 50 k-points, bands at 1 k-point): 12 min on 16 vCPUs (Intel Xeon).", "r²SCAN single point (15 atoms, 3×3×3 k-mesh): 12 s on 4 vCPUs (Intel Xeon).", "r²SCAN single point (15 atoms, 6×6×6 k-mesh): 13 s on 16 vCPUs (Intel Xeon).", "r²SCAN single point with band energies (15 atoms, 5×5×5 k-mesh, bands at 65 k-points): 20 s on 16 vCPUs (Intel Xeon).", "Together these used 4.2 vCPU-hours."]}}